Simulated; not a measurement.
{"material": "amorphous Zn₄₆In₃₅Sn₁₉ oxide", "nominal_atomic_percent": {"In": 14.8, "O": 57.72, "Sn": 8.03, "Zn": 19.45}, "how_its_cells_were_made": "The learned potential PET-MAD-S 1.6 cooled 6 melts of about 99 atoms (starting temperature 2700 to 3800 K) at 60 to 83 K/ps, with its pressure corrected to DFT's, to 45% of their starting temperature, and then to 300 K in a few ps. VASP, in r²SCAN+rVV10 without spin, then relaxed each glass's atoms and volume at 0 K. Springs kept the hot anions from pairing. So fast a quench leaves more disorder than a real glass has, and the composition may really crystallise or unmix.", "cell": "Number 5 of 6. One cell's values scatter about the glass's.", "atoms_in_the_cell": {"In": 16, "O": 60, "Sn": 8, "Zn": 20}, "structure": {"method": "A learned potential's quench, last relaxed in r²SCAN+rVV10 by our DFT code.", "cubic_cell_side_angstrom": 10.889, "positions_angstrom": {"In": [[3.89, 6.01, 7.45], [4.89, 10.66, 4.57], [4.46, 7.81, 1.99], [2.72, 10.67, 7.6], [0.31, 2.95, 2.99], [0.95, 5.97, 8.58], [4.25, 2.15, 2.17], [7.64, 2.02, 3.72], [0.07, 8.86, 7.48], [2.45, 8.16, 5.06], [9.21, 5.58, 0.45], [4.26, 10.66, 10.59], [0.86, 6.65, 2.34], [5.53, 9.09, 7.61], [6.24, 3.93, 7.34], [9.86, 0.51, 0.68]], "O": [[4.22, 2.91, 7.11], [0.82, 0.63, 3.53], [10.39, 5.06, 6.83], [7.26, 3.24, 2.0], [8.07, 4.12, 10.38], [10.02, 7.35, 1.39], [7.91, 5.92, 2.16], [7.82, 6.31, 4.93], [8.67, 0.58, 5.09], [5.91, 0.88, 3.19], [5.46, 6.4, 0.64], [6.22, 9.54, 9.65], [9.37, 2.39, 7.47], [8.61, 0.64, 2.33], [4.61, 10.78, 6.67], [1.6, 1.5, 7.04], [5.15, 5.16, 5.93], [2.17, 4.65, 7.3], [5.31, 5.22, 8.79], [2.76, 3.97, 10.05], [1.05, 8.53, 3.45], [6.51, 2.33, 8.75], [3.13, 0.63, 1.37], [0.95, 3.34, 4.95], [4.78, 3.9, 3.28], [1.24, 7.1, 6.65], [2.28, 3.35, 2.02], [5.17, 3.66, 0.6], [7.32, 10.53, 7.41], [3.55, 9.36, 3.53], [7.98, 4.97, 7.72], [10.03, 10.44, 8.52], [2.49, 6.01, 4.43], [2.8, 6.4, 1.66], [5.84, 0.92, 0.5], [9.31, 3.35, 4.07], [0.07, 4.77, 1.63], [0.59, 7.98, 9.35], [4.15, 7.75, 6.25], [8.22, 7.02, 10.08], [3.57, 1.15, 9.08], [0.54, 10.02, 0.89], [5.36, 6.53, 3.38], [6.59, 7.36, 7.28], [3.63, 9.34, 8.9], [9.39, 8.23, 6.33], [3.63, 1.56, 4.39], [10.64, 6.06, 4.14], [1.52, 9.75, 6.21], [8.45, 1.32, 10.2], [2.91, 6.5, 9.25], [6.22, 9.04, 5.08], [10.79, 2.24, 1.1], [8.74, 9.62, 0.04], [3.23, 9.02, 0.76], [0.91, 2.34, 9.42], [6.63, 2.57, 5.65], [8.96, 9.05, 3.7], [6.45, 8.81, 1.76], [10.7, 4.83, 9.86]], "Sn": [[1.96, 10.15, 2.29], [1.06, 5.3, 5.59], [6.86, 2.6, 10.81], [1.09, 3.57, 0.2], [8.06, 10.47, 9.26], [2.59, 2.85, 8.34], [6.09, 4.96, 2.03], [5.96, 6.96, 5.28]], "Zn": [[10.21, 7.91, 4.54], [3.15, 4.94, 2.92], [6.98, 6.2, 8.92], [4.21, 5.24, 10.45], [10.36, 8.55, 10.83], [9.88, 10.78, 3.69], [9.19, 3.85, 8.78], [8.76, 6.36, 6.64], [8.05, 9.58, 5.5], [9.94, 3.29, 5.91], [4.67, 3.14, 5.14], [8.84, 5.2, 3.74], [1.84, 1.47, 5.09], [2.53, 8.16, 10.05], [6.89, 10.68, 1.82], [10.77, 1.28, 8.19], [6.86, 8.07, 0.0], [8.17, 7.9, 2.4], [5.2, 1.33, 7.85], [7.87, 1.39, 6.69]]}}, "density": {"method": "The volume that VASP's r²SCAN+rVV10 gave after the learned potential's quench.", "known_error": "It was 4% from the measured density (root mean square) in 45 oxide glasses and dense films.", "g_per_cm3": 6.5}, "thermal_conductivity": {"method": "Calculated by the harmonic theory of Allen and Feldman, in r²SCAN+rVV10 without spin, by our plane-wave PAW DFT code. That relaxed the cell's atoms again at its volume, to 0.003 eV/Å, and found its force constants by perturbation theory, at 500 eV and Γ. They were interpolated to 4×4×4 wavevectors, with the long-ranged forces of the Born charges. A mode's diffusivity sums its couplings to the others by the heat flux, and we gave that sum's delta function a Gaussian's standard deviation of 0.95 meV, which is four spacings of the lower half of the modes. The modes have Bose–Einstein statistics, and the structure is frozen at every temperature. Anharmonicity, the long free paths of sound waves, any electrons' heat and a film's interfaces are left out.", "known_error": "It usually reads low, and it failed its check on films. For about 55 bulk oxide glasses at room temperature, it gave a median 0.8 of the measured value, and 0.65 to 1.1 for eight in ten. About a quarter of those were measured as diffusivities, which we multiplied by our own heat capacities. For 19 oxide and nitride films the median was 0.8 too, but that range was 0.5 to 1.6, and it predicted the changes between one laboratory's films no better than assuming none. In–Zn and In–Ga–Zn oxides read 0.45 to 0.75, and no oxide of Hf or Zr could be checked. Other temperatures are nearly unchecked, and the cold values can be much lower still, as Si₃N₄'s was at 100 K.", "at_300_k_w_per_m_k": 0.812, "along_x_y_and_z_at_300_k_w_per_m_k": [0.795, 0.828, 0.813], "by_temperature_w_per_m_k": {"100 K": 0.454, "150 K": 0.598, "200 K": 0.697, "250 K": 0.765, "300 K": 0.812, "400 K": 0.868, "500 K": 0.897, "600 K": 0.915}}, "dielectric_response": {"method": "Perturbation theory in r²SCAN+rVV10 by our DFT code, on a shifted 2×2×2 mesh, with the ions' part from the harmonic modes at Γ. One soft mode can dominate that part in a cell.", "known_error": "These weren't themselves checked against measurements. In 356 oxide cells both constants were a median 2% above those of a method in VASP, whose static constant erred by about 25% against measured oxides. That one was 1.6 to 1.8 times too high for five of nine films with much La or Zr, and only 0.4 to 0.6 of the four highest measured constants, those of Nb₂O₅, SrTa₂O₆, LaLuO₃ and a bismuth borate.", "electronic_dielectric_constant": 4.48, "static_dielectric_constant": 14.7, "mean_born_charges_e": {"In": 3.24, "O": -2.12, "Sn": 4.01, "Zn": 2.16}}, "run_times": ["r²SCAN+rVV10 relaxation, perturbation theory with a field and Allen–Feldman sums in our DFT code (104 atoms): 1,276 s on 16 vCPUs (AMD EPYC)."]}